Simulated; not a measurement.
{"formula": "Pd6Zn5Si", "space_group": "Immm", "property": "optical response and colour of a metal", "method": {"name": "r²SCAN", "program": "dft", "known_error": "In our tests on 21 metals, its reflectance near 633 nm missed the measured one by 4 percentage points in the median, but by 19 to 28 in copper, TiN and AuAl₂, and in an earlier test by 38 in VN."}, "notes": ["The spectrum is that of independent particles, without local fields or spin–orbit coupling. The free electrons' damping isn't calculated, but taken as 0.1 eV. The transitions between bands are smeared by 0.1 eV, and their lifetimes, which would smooth peaks and dips, are left out.", "A reflectance is a flat surface's at normal incidence, and the colour is that of its mirror reflection in daylight. They and ε are means over polarisations. The film is free-standing and has that mean ε, and the sunlight is AM1.5G. The sphere is far smaller than the wavelength, and a value for a range is a mean over photon energy.", "The lowest plasmon is taken as the first energy at which ε₁ rises through zero with an ε₂ under 2, or under 5 if that zero is sharp. The strongest peak of energy loss can lie far higher. Over 8 eV ε₁ often grazes zero, so the plasmon can be many eV wide, and another zero could have counted. Its energy hasn't been tested against measurement."], "structure": {"cell": {"a": 4.058, "b": 6.813, "c": 12.058}, "sites": [["Pd", "4g", 0, 0.2788, 0], ["Pd", "8l", 0, 0.2354, 0.3375], ["Zn", "2b", 0, 0.5, 0.5], ["Zn", "4i", 0, 0, 0.1582], ["Zn", "4j", 0.5, 0, 0.318], ["Si", "2c", 0.5, 0.5, 0]], "relaxed_in": "r²SCAN", "starting_structure": "a calculated one from the Alexandria database"}, "values": {"unscreened_plasma_energy_of_free_electrons_eV": 6.0, "least_unscreened_plasma_energy_over_polarisations_eV": 5.05, "polarisation_of_plasmon_and_onset": "along b", "lowest_plasmon_eV": 14.91, "interband_onset_eV": null, "reflectance_percent": {"450 nm": 42, "550 nm": 53, "633 nm": 64, "650 nm": 66}, "permittivity_at_633_nm": {"ε1": -7.5, "ε2": 8.0}, "interband_ε2": {"0.5 eV": 70, "0.75 eV": 46, "1 eV": 25, "1.25 eV": 14, "1.5 eV": 9.7, "2 eV": 7.6, "3 eV": 8.4, "5 eV": 7.0}, "plasmonic_quality_−ε1/ε2_at_633_nm": 0.94, "colour_CIELAB": {"L*": 78, "a*": 4, "b*": 13, "C*": 13}, "sunlight_absorbed_by_an_opaque_piece_percent": 32, "daylight_through_a_10_nm_film_percent": 45, "width_of_hyperbolic_range_eV": 0.0, "absorption_of_a_small_sphere_in_water_um2_per_um3": {"400 to 700 nm": 27, "700 to 1350 nm": 4.6}, "mean_interband_ε2_from_800_to_2500_nm": 29}, "ground_state": {"method": "r²SCAN", "program": "dft", "energy_above_hull_meV_per_atom": 14, "magnetic_order": "none"}, "notes_on_the_results": {"notes": ["The free electrons' plasma energy is 6.00 eV (5.9 along a, 7.0 along b and 5.1 along c). The plasmon is given for light polarised along b, where the crystal conducts best. That polarisation's ε₁ first rises through zero at 7.04 eV, but with an ε₂ of 4.4 that is too damped to count as a plasmon. With such a loss a zero counts only if its width is under a fifth of its energy, and this one's width is 5.04 eV. The lowest zero that is sharp, or has little loss, is the plasmon at 14.91 eV.", "For light polarised along b, the ε₂ of the transitions between bands is already over 1 at 0.3 eV, the lowest energy that is looked at, so no onset is given. A clear window, in which it stays under 1 just above the plasmon, is looked for only where the plasmon lies under 5 eV.", "At 633 nm, by axis, ε is −4.6 + 8.5i along a, −14 + 5.4i along b and −4.4 + 10i along c. Depending on the polarisation, it reflects 54% along a, 83% along b and 54% along c, a contrast of 29 points.", "The absorption of a small sphere of it in water has no strong, clear peak between 0.5 and 5 eV. The sphere's plasmon needs ε₁ near −3.5 and a small ε₂.", "From 2.46 eV to 6.46 eV, ε₁ is negative for one polarisation and positive for another, and that is the widest of several such stretches. But to count as hyperbolic it has to be larger in size than ε₂ in both, and no such range is 0.05 eV wide. Within that stretch it comes nearest at 4.15 eV, where ε is 1.5 + 7.2i along a, −1.4 + 6.6i along b and 1.2 + 7.1i along c."]}, "run_times": {"this_property": ["r²SCAN single point with independent-particle optics (12 atoms, 432 k-points, 170 bands, k·p interpolation between the k-points): 4.5 min on 4 vCPUs (AMD EPYC)."]}}